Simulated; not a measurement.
{"formula": "Co6IrPt", "space_group": "P-6m2", "property": "electric field gradients and quadrupole couplings", "method": {"name": "r²SCAN", "program": "dft", "known_error": "These runs use the DFT code's usual PAW data, as the ground state did."}, "notes": ["The gradients are for atoms at rest. Vzz is the tensor's principal value of largest size. A coupling is the size of eQVzz/h, for the isotope's tabulated quadrupole moment Q (Stone, IAEA, INDC(NDS)-0833, 2021). A site's number counts its element's sites in the structure's order.", "Spin–orbit coupling is left out, which can move the gradients at and beside Ir and Pt. In our tests it moved some heavy elements' by next to nothing, and Bi's in Bi₂Se₃ by over half.", "We haven't compared a gradient at Pt with measurement, so the known error doesn't cover it.", "The gradients are those of the magnetic state, whose order, uneven filling of the orbitals or slight distortion can give a site a gradient or an asymmetry that the structure's symmetry forbids. Where it makes a site's atoms differ, the largest is given. An NQR line leaves out the hyperfine field of that order, which would split it.", "The remaining notes are on the crystal's structure and ground state.", "r²SCAN puts the magnetic metals Cr, Fe and Co too low in energy beside many of their compounds, so one that has been made can seem unstable, most of all where that element is among its competing phases.", "The magnetic orders were compared without spin–orbit coupling, which is strong on Ir, and can change which is lowest.", "r²SCAN can give a metal moments that are too large, or that the real one lacks, and can choose the wrong order."], "caution": "Some of these results are doubtful; see the notes after them.", "values": {"sites": {"Co1": {"Vzz_1e21_V_per_m2": -1.75, "asymmetry": 0.69, "isotope": "59Co", "quadrupole_coupling_size_MHz": 17.8, "highest_NQR_line_MHz": 3.62}, "Co2": {"Vzz_1e21_V_per_m2": -1.4, "asymmetry": 0.86, "isotope": "59Co", "quadrupole_coupling_size_MHz": 14.3, "highest_NQR_line_MHz": 2.81}, "Ir": {"Vzz_1e21_V_per_m2": -0.83, "asymmetry": 0.0, "Vzz_axis": "along c", "isotope": "191Ir", "quadrupole_coupling_size_MHz": 16.3, "highest_NQR_line_MHz": 8.16}, "Pt": {"Vzz_1e21_V_per_m2": 0.35, "asymmetry": 0.0}}}, "structure": {"cell": {"a": 5.168, "c": 4.106}, "sites": [["Co", "3j", 0.507, 0.493, 0], ["Co", "3k", 0.8271, 0.1729, 0.5], ["Ir", "1a", 0, 0, 0], ["Pt", "1d", "1/3", "2/3", 0.5]], "relaxed_in": "r²SCAN", "starting_structure": "a calculated one from the Alexandria database"}, "ground_state": {"method": "r²SCAN", "program": "dft", "energy_above_hull_meV_per_atom": 17, "magnetic_order": "ferromagnetic"}, "notes_on_the_results": {"notes": ["By Löwdin's projections in the DFT code, Ir's d orbitals hold 8.17 electrons, and dxy + dx²−y² − (dxz + dyz)/2 − dz² is −0.02, with z along the axis of Vzz. These counts move charge from anions to cations, so they compare only between sites with like neighbours, and to about 0.03 electron. A positive imbalance makes Vzz more positive, but uneven p orbitals, which aren't counted, often outweigh it.", "The gradient at Pt is what is left of large parts that cancel.", "The gradient at Ir is less sure than the known error says.", "At Co1, Co2 and Pt, a coarser mesh of k-points may change the gradient by up to a quarter, or by 0.04 × 10²¹ V/m² where it is small.", "Where the asymmetry is near 1, Vzz's sign and axis say little."]}, "run_times": {"this_property": ["r²SCAN single point with electric field gradients (8 atoms, 5,120 k-points, spin-polarised): 47 s on 16 vCPUs (Intel Xeon).", "r²SCAN single point with electric field gradients on a coarser k-mesh as a check (8 atoms, 2,304 k-points, spin-polarised): 5.2 min on 4 vCPUs (Intel Xeon).", "r²SCAN single point (8 atoms, 1,200 k-points, spin-polarised): 2.4 min on 4 vCPUs (AMD EPYC).", "Together these used 43 vCPU-minutes."]}}